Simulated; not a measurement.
{"formula": "HgCdTe2", "space_group": "Pmn2_1", "property": "point defect", "of": {"defect": "F on Te's site", "site": ["Te", "2a", 0, 0.4173, 0.8729]}, "method": {"name": "HSE06 supercell at one k-point, with the atoms held where r²SCAN+rVV10 left them after a search in PBEsol, and corrected for its size", "program": "VASP 6.6.1, with our DFT code for the band gap and the permittivities, and pydefect 0.10.1 for the correction"}, "notes": ["Charges from +1 to −1 were calculated, in a supercell of 48 atoms whose images lie 11.0 Å apart. There, at one mean-value k-point, away from Γ, VASP relaxed 14 defect structures with PBEsol, and then, with r²SCAN+rVV10, the best at each charge that the defect held. A relaxation stops, often at its first step in the second functional, once it is predicted to gain under 4 meV more in the first or 8 meV in the second, and that gain is counted. One that runs out of steps may have up to 50 meV left. The size correction (after Kumagai and Oba) uses a static permittivity of 13.5 to 14.5 by axis, from our DFT code's perturbation theory with r²SCAN. That functional gives this crystal a direct gap of only 0.34 eV, so the permittivity is a rough one, from a coarse k-mesh that avoids the points of high symmetry. Of two sites it is on the one that is lowest at a charge of +1, by 0.06 eV in PBEsol. Its other charges were started only there, and on another site its levels may differ.", "A shallow level's depth isn't the hybrid's own, since the model takes its mass and permittivity from the study in r²SCAN.", "The remaining notes are on the crystal's structure and ground state.", "The ground state's two gaps alone don't show whether spin–orbit coupling has inverted the bands.", "With spin–orbit coupling a gap in r²SCAN+rVV10 is usually too narrow, unless the bands are inverted, so it needn't be nearer the real one than the gap without."], "caution": "Some of these results are doubtful; see the notes after them.", "structure": {"cell": {"a": 4.604, "b": 7.965, "c": 7.568}, "sites": [["Hg", "2a", 0, 0.0829, 0], ["Cd", "2a", 0, 0.4177, 0.4997], ["Te", "2a", 0, 0.0841, 0.3739], ["Te", "2a", 0, 0.4173, 0.8729]], "relaxed_in": "r²SCAN+rVV10", "starting_structure": "a calculated one from the Alexandria database"}, "values": {"host_band_gap_eV": 0.72, "stable_charges": [1, 0], "transition_levels": [{"charges": "+1/0", "above_valence_band_eV": 0.72, "below_conduction_band_eV": 0.0, "kind": "shallow donor"}]}, "ground_state": {"method": "r²SCAN+rVV10", "program": "our DFT code", "energy_above_hull_meV_per_atom": 9, "magnetic_order": "none"}, "notes_on_the_results": {"notes": ["VASP then ran HSE06 on two of the defect's structures and on the perfect cell, with the atoms held. Those are the states that were stable in r²SCAN or might become so, and the hybrid hasn't tested any other charge. The valence-band top is the perfect cell's highest level, moved by r²SCAN's step from its k-point to the true top, and the gap of 0.7 eV is HSE06's by our DFT code. These values leave out spin–orbit coupling, which narrows the ground state's gap by 0.23 eV.", "As the Fermi level rises through the gap, the defect's charge goes from +1 to 0. (+1/0) is shallow: no deeper state of its electron was found, and a hydrogen-like model with a calculated band mass of 0.065 free-electron masses binds it by under 0.01 eV. No negative state was found to be stable in the gap (though the crossing (+1/−1) lies only 0.13 eV inside the conduction band).", "Counting from the valence-band top, the study from r²SCAN+rVV10's energies, in the same gap, has (+1/−1) at 0.54 eV.", "At a charge of +1, it has 2 Cd at 2.20 Å, where Te had 3 Cd at 2.82 Å and 1 Hg at 2.83 Å (of which 1 Hg is now 4.04 Å away and 1 Cd is now 3.97 Å away), and lies 0.9 Å off the site.", "With so narrow a gap in r²SCAN the bands are far from parabolic, so the band mass is rough, and so is a shallow level's depth. Only the nearest neighbours are listed, so longer bonds may be left out.", "Another form of this crystal is 5 meV per atom lower, so this one may be unstable to a distortion that this supercell can't hold.", "The remaining notes are on the crystal's structure and ground state.", "In r²SCAN+rVV10, a gap as narrow as this crystal's is often half the real one, or less."], "on_the_method": {"known_error": "Twenty donors' levels were 0.13 eV from measured ones on average, but the eight deeper than 0.1 eV were 0.3 off and the worst 1.2."}}, "run_times": {"this_property": ["Our DFT code, r²SCAN single point, 2 runs (8 atoms): 10 s (45 k-points) and 20 s (144 k-points) on 4 vCPUs.", "Our DFT code, r²SCAN single point with band energies (8 atoms, 90 k-points, bands at 111 k-points): 14 s on 16 vCPUs (AMD EPYC).", "Our DFT code, r²SCAN single point with band energies, 2 runs (8 atoms, 90 k-points, bands at 4 k-points): 15 to 18 s each on 4 vCPUs (AMD EPYC).", "Our DFT code, HSE06 single point (8 atoms, 54 k-points): 1.8 min on 16 vCPUs (AMD EPYC).", "Our DFT code, r²SCAN single point with band energies (8 atoms, 72 k-points, bands at 4 k-points): 15 s on 4 vCPUs (AMD EPYC).", "Our DFT code, r²SCAN DFPT permittivity and Born charges with their ground state (8 atoms, 45 k-points): 3.0 min on 16 vCPUs (AMD EPYC).", "Our DFT code, r²SCAN DFPT Γ-point phonons with their ground state (8 atoms, 45 k-points): 15 min on 16 vCPUs (AMD EPYC).", "pydefect, finite-size charge corrections, 16 runs: 2 to 3 s each on 4 vCPUs, summing to 40 s.", "Its runs, timed or not, include those on the perfect crystal, and the semilocal search for the defect's structures."]}}